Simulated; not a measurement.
{"property": "XPS core-level shifts at a defect", "host": "monoclinic HfO₂", "formula": "HfO2", "space_group": "P2_1/c", "defect": "Sc on a site of Hf next to an interstitial Cu", "symbol": "Sc_Hf–Cu_i(0)", "charge": 0, "series": ["Core-level shifts of Sc in monoclinic HfO₂", "Core-level shifts of Cu in monoclinic HfO₂", "Core-level shifts of the host's atoms around a guest on a site of Hf next to an interstitial Cu in monoclinic HfO₂"], "method": "Every value is calculated by DFT, and not measured, in the plane-wave PAW program VASP 6.6.1. The cell has 144 sites, on a lattice from r²SCAN in our DFT code, with one mean-value k-point, a cutoff of 410 eV, a finer grid for the density than usual and the PAW files Cu, Hf_sv_GW, O and Sc_sv. The start is the lowest state of this charge in an earlier search of many sites, shapes and spins, in r²SCAN and HSE06. Its relaxation is in the meta-GGA r²SCAN, as a closed shell. That state's bonds, charges and core levels are used to choose at most three atoms, within 5.5 Å of the defect. On that structure, r²SCAN, the screened hybrid HSE06 and the GGA PBEsol give each one's binding energy as the difference of two total energies (ΔSCF), without and with a whole core hole. Its electron leaves the cell, the valence electrons relax, and the atoms and the other core electrons are held. The hole has no spin, and there is no spin–orbit coupling. Such an energy holds a constant of the PAW file, so only its shift is given, from a reference in the same supercell. Our own code aligns each cell with the perfect one by its far atoms' core levels, and takes out the potential of a charged defect's images, as Kumagai and Oba's point charges (Phys. Rev. B 89, 195205) in the crystal's calculated static permittivity. Bader charges are from critic2, with the smooth valence density summed in the whole density's basins, so they can differ from all-electron ones. The warm-ups start from neutral atoms' density, which in a charged cell draws a harmless warning from VASP's mixer (BRMIX).", "definitions": "A positive shift is to a higher binding energy. It's that between two peaks of one sample, with one Fermi level, in the limit of few defects. A defect that moves the Fermi level also moves all the peaks together, which isn't counted. A charged defect's own potential is counted, with no screening by free carriers or by a nearby defect of the other sign. The initial-state part is from the Kohn–Sham core level in the ground state, and the screening part is the rest, which is negative where the electrons screen the hole better than at the reference. The final state is the one that an SCF with a closed shell reached, and there are no satellites, widths or intensities. Few atoms lie beside a dilute defect, so a shift doesn't show that its peak could be seen. A small v is a vacancy.", "lab_check": "This method missed its lab check, whose mark was a mean miss of 25%. On 36 shifts of a host's atom with one or two known bonds changed, r²SCAN's mean miss was 0.63 eV, or 56% of the measured shifts' mean size (59% in HSE06 and 52% in PBEsol). Of the 34 that were measured at 0.3 eV or more, it gave 33 the right sign and 1 almost no shift, but it gave the smaller shift of Si–H in silicon the wrong sign. All are lines of O, C, Si, Ge or As, so no metal's line was checked, and none was measured at a lone defect in a bulk crystal. They are of the same bond at a surface, at an interface or in a film, where its strain, screening and charge differ. Our shift was too large in 13 of the 14 where our defect was charged (mostly O–H), and too small in 15 of the 22 where it was neutral. On 6 shifts between two forms of a guest, mostly in heavily doped or implanted samples, r²SCAN's mean miss was 2.55 eV (89%), with every sign right. Most of that miss is from two shifts in SiO₂ between forms of opposite charge, which it made about 2.5 times too large.", "known_error": "In our tests in r²SCAN, a cell about twice as large moved 35 shifts at 16 charged defects by a mean 0.02 eV (1.5% of their mean size) and at most 0.08, and 12 shifts at 6 neutral ones by a mean 0.04 eV (6%) and at most 0.15, at a deep defect in silicon. A cutoff of 600 eV with harder PAW files for the light elements moved 20 shifts by a mean 0.01 eV (0.7%). Like atoms' core levels in the perfect cells differ by up to 0.04 eV, and mostly by under 0.01, so a shift of under 0.1 eV means little. Searching 61 defects again, with three times the random moves, found a lower state at 7 of their 183 stable charges (4%).", "lines": [{"line": "Sc 2p", "atom": "Sc1", "which": "the defect's own Sc", "neighbours_in_r²SCAN": "7 O at 2.06 to 2.40 Å and 1 Cu at 2.44 Å", "Bader_charge_in_r²SCAN_e": 2.05, "against": "the line of Sc_Hf(-1) in the same crystal", "shift_eV": {"r²SCAN": -0.09, "HSE06": -0.03, "PBEsol": -0.08}, "agreement_between_methods": "The three methods agree that it's within 0.1 eV of zero. They span 0.06 eV.", "parts_in_r²SCAN_eV": {"initial_state": 0.06, "screening": -0.15}, "alignment_and_images_included_in_r²SCAN_eV": 0.27, "reference_sites_in_r²SCAN": [{"neighbours": "7 O at 2.06 to 2.32 Å", "Bader_charge_e": 2.12}]}, {"line": "Cu 2p", "atom": "Cu2", "which": "the defect's own Cu", "neighbours_in_r²SCAN": "5 O at 2.00 to 2.25 Å, 1 Sc at 2.44 Å and 2 Hf at 2.65 to 2.82 Å", "Bader_charge_in_r²SCAN_e": 0.67, "against": "the line of Cu_Hf(-3) in the same crystal", "shift_eV": {"r²SCAN": 2.5, "HSE06": 2.58, "PBEsol": 2.4}, "agreement_between_methods": "The three methods agree on the sign. They span 0.18 eV, or 7% of their mean size.", "parts_in_r²SCAN_eV": {"initial_state": 2.71, "screening": -0.21}, "alignment_and_images_included_in_r²SCAN_eV": 0.67, "reference_sites_in_r²SCAN": [{"neighbours": "4 O at 1.96 to 2.48 Å", "Bader_charge_e": 0.78}]}, {"line": "O 1s", "atom": "O5", "which": "the O whose bonds the defect changes most, or one of several such, which is on or near a site of its own, 2.0 Å from the nearest part of the defect", "neighbours_in_r²SCAN": "1 Cu at 2.05 Å, 3 Hf at 2.18 to 2.28 Å and 1 Sc at 2.28 Å", "Bader_charge_in_r²SCAN_e": -1.35, "against": "the line of O on the same kind of site in the perfect crystal", "shift_eV": {"r²SCAN": 0.06, "HSE06": 0.04, "PBEsol": 0.09}, "shift_from_the_mean_line_of_all_its_sites_eV": {"r²SCAN": 0.3, "HSE06": 0.3, "PBEsol": 0.33}, "agreement_between_methods": "The three methods agree that it's within 0.1 eV of zero. They span 0.05 eV.", "parts_in_r²SCAN_eV": {"initial_state": 0.23, "screening": -0.17}, "alignment_and_images_included_in_r²SCAN_eV": 0.02, "reference_sites_in_r²SCAN": [{"is_this_atom's": true, "share": 0.5, "neighbours": "4 Hf at 2.14 to 2.25 Å", "Bader_charge_e": -1.36, "shift_from_the_mean_eV": 0.24}, {"share": 0.5, "neighbours": "3 Hf at 2.04 to 2.14 Å", "Bader_charge_e": -1.3, "shift_from_the_mean_eV": -0.24}]}], "structure_in_r²SCAN": {"shape": "One Sc lies on a 7-fold site of Hf, with 7 O at 2.06 to 2.40 Å and 1 Cu at 2.44 Å. One Cu lies between the sites, with 5 O at 2.00 to 2.25 Å, 1 Sc at 2.44 Å and 2 Hf at 2.65 to 2.82 Å. Those two atoms are 2.44 Å apart.", "largest_force_eV_per_Å": 0.02, "triplet_above_the_closed_shell_at_this_structure_and_k_point_eV": 3.49, "nearest_and_most_shifted_atoms": {"columns": "atom, x, y and z (Å from the defect's middle), Bader charge (e), and initial-state shift (eV; Cu 2p, Hf 4f, O 1s and Sc 2p) from its own site in the perfect crystal, or for one of the defect's own atoms from its reference", "rows": ["Sc1 0.629 0.269 -1.012 +2.05 +0.06", "Cu2 -0.628 -0.268 1.012 +0.67 +2.71", "O3 -1.724 -1.819 1.631 -1.30 +0.53", "O4 -1.145 0.911 2.546 -1.29 +0.53", "O5 1.143 -1.224 0.632 -1.35 +0.23", "O6 -0.224 0.904 -2.779 -1.29 -0.08", "O7 2.171 1.401 -1.868 -1.36 -0.13", "O8 -0.647 1.705 -0.071 -1.30 -0.05", "O9 -1.201 -0.864 -1.064 -1.31 -0.01", "O10 1.649 -1.334 -2.040 -1.35 -0.06", "O11 1.739 1.326 0.837 -1.35 -0.28", "Hf12 -2.933 -0.200 2.309 +2.61 +0.08", "O13 0.714 -1.332 3.226 -1.37 +0.04", "Hf14 0.104 -2.859 1.841 +2.63 +0.05", "Hf15 0.129 2.408 1.781 +2.65 +0.03", "Hf16 -2.392 -2.382 -0.373 +2.65 +0.07", "Hf17 2.738 2.812 -0.380 +2.66 -0.09", "O18 -3.911 1.337 3.469 -1.35 +0.14", "O19 -4.430 -1.341 3.251 -1.35 +0.10"]}, "references": {"Cu_Hf(-3)": "One Cu lies 0.73 Å from a 7-fold site of Hf, with 4 O at 1.96 to 2.48 Å.", "Sc_Hf(-1)": "One Sc lies on a 7-fold site of Hf, with 7 O at 2.06 to 2.32 Å."}, "primitive_cell_Å": ["5.1136 0.0000 -0.0068", "0.0000 5.1816 0.0000", "-0.8647 0.0000 5.2237"], "supercell_matrix": [[-1, 2, -1], [1, 2, 1], [2, -1, -1]], "nearest_image_Å": 12.4}, "run_times": ["r²SCAN relaxation in VASP, with core levels and a triplet's single point, 3 runs (144 to 145 atoms): 1,161 to 3,014 s each on 16 vCPUs (AMD EPYC, Intel Xeon).", "r²SCAN relaxation of the perfect cell in VASP, with core levels (144 atoms): 401 s on 16 vCPUs (AMD EPYC).", "r²SCAN single point in VASP, and its Bader charges in critic2, 4 runs (144 to 145 atoms): 372 to 801 s each on 16 vCPUs (AMD EPYC).", "r²SCAN single points without a core hole and with each, in VASP, from a semilocal warm-up, 4 runs (144 to 145 atoms): 464 to 2,247 s each on 16 vCPUs (AMD EPYC, Intel Xeon).", "HSE06 single point without a core hole, in VASP, from a semilocal warm-up, 4 runs (144 to 145 atoms): 1,466 to 2,088 s each on 16 vCPUs (AMD EPYC, Intel Xeon).", "HSE06 single point with a core hole, in VASP, from a semilocal warm-up, 7 runs (144 to 145 atoms): 1,078 to 11,737 s each on 16 vCPUs (AMD EPYC, Intel Xeon).", "PBEsol single points without a core hole and with each, in VASP, from a semilocal warm-up, 4 runs (144 to 145 atoms): 318 to 1,951 s each on 16 vCPUs (AMD EPYC).", "PBEsol single point without a core hole, in VASP, from a semilocal warm-up (144 atoms): 178 s on 16 vCPUs (AMD EPYC)."]}